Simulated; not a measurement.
{"material": "PtSSe (S–Pt–Se from the bottom) on PtS₂, parallel", "series": ["One layer on PtS₂, parallel, on a common lattice: the upper layer changes", "PtSSe (S–Pt–Se from the bottom) on one layer, parallel, on a common lattice: the lower layer changes"], "method": "Plane-wave PAW DFT in VASP, with static nuclei and a dipole correction, for a free-standing stack. It's relaxed in r²SCAN+rVV10 at 400 eV and 12×12 k-points, and again in each of rev-vdW-DF2, optB86b-vdW and LDA, on that method's own lattice. The layers are strained to one lattice, at which their tensions cancel, so there is no moiré. HSE06-D3(BJ) gives single points on the r²SCAN+rVV10 structures, at 350 eV and 9×9 k-points. Levels are generalised Kohn–Sham ones, on the mesh and the lines of symmetry, or for HSE06 on its mesh and at the main method's edges and valleys. Spin–orbit coupling is left out unless it's named, and starts with spin were tried in r²SCAN+rVV10. Each layer's type of structure is assumed, and it may never have been made in that form. The whole upper layer is shifted along the cell's long diagonal, and at each shift only its mean place in the plane is held. Each stacking keeps its symmetry, which in the hollows is threefold. Barriers and stresses are read from a Fourier series through those energies and slopes. Real bilayers switch by moving their walls, so the barrier gives no coercive field. The FFT grids are set by hand, so that compared runs share them, and VASP warns wherever one is under its accurate size.", "definitions": "In the eclipsed stacking the facing anions lie over each other, and the hollow ones are a third and two thirds of the cell's long diagonal from it. A stacking's letters are its planes' sites from the bottom, with capitals for the anions and a space between layers. Two layers are parallel if the sites run the same way from the first plane of each to its second. The binding energy is against the layers alone on the same lattice, per area of one interface, and a spacing is between the facing planes of atoms. The potential's step is the electrostatic potential in the vacuum above less that below, and so is positive where the dipole points up. An electron's vacuum level is that much higher below than above. The polarisation is the dipole per area, which is ε₀ times the step. The moved electrons are those that cross the middle of a gap as the layers are put together.", "known_errors": ["Against measurements, r²SCAN+rVV10's mean absolute error, as a share of their mean, is 16% for the steps of BN's and four dichalcogenides' parallel stacks of 2 to 6 layers (chiefly Wang et al., arXiv:2108.07659, and Cao et al., arXiv:2407.20303; 14 values, mostly too low; 18% in changes between like cases, with 13 of 16 the right way; mark met); 2.8% for a BN bilayer's steps up to 1.7 GPa (arXiv:2609.30491; 5 values, mostly too high; 13% in changes between like cases, with 10 of 10 the right way; mark met); 6% for the splittings at K between the layers of WSe₂ (2 values; 36% in changes between like cases, with 1 of 1 the right way; mark met); 7% for bilayers' shear modes (10 values, mostly too low; 29% in changes between like cases, with 4 of 4 the right way; mark met); 6% for their breathing modes (7 values, mostly too low; 48% in changes between like cases, with 5 of 5 the right way; mark met); 51% for a shear wall's width in WS₂ (Weston et al., arXiv:1911.12664, who don't define it; 1 value, too high; mark missed); 0.3% for hexagonal layers' lattice constants, against their bulk crystals' (11 values, mostly too high; 2.2% in changes between like cases, with 53 of 53 the right way; mark met); 1.6% for the distances between layers' middles, against their bulk crystals' (13 values, mostly too high; 3.4% in changes between like cases, with 67 of 67 the right way; mark met). The marks are our own, and were set beforehand.", "Barriers and binding energies weren't checked against measurements. In an early sample of these bilayers, the bridge's energy differs from the RPA's by 6% (40 cases, and 30% at worst) in r²SCAN+rVV10, and by 77% (40 cases, mostly above, and 124% at worst) in HSE06-D3(BJ). Neither the RPA nor HSE06-D3(BJ) has its own spacings, on which that energy depends steeply.", "The LDA has no long-range dispersion. Its binding energies in an early sample of bilayers differ from r²SCAN+rVV10's by 34% (144 cases, mostly below, and 50% at worst).", "In an early sample, Quantum ESPRESSO differs from VASP by 7% (47 cases, mostly below, and at worst −9.9 against +1.9 mV) in the step, and 11% (56 cases, mostly below, and 18% at worst) in the bridge's energy. Each such percentage is the sum of the differences' sizes over the sum of the values'. A later case can differ by more than the sample's worst.", "A Janus layer's own step differs between the codes through Quantum ESPRESSO's potentials, which were made for PBE. In one MoSSe layer its step is 11% under VASP's with PseudoDojo's and 5% over with SG15's, while harder potentials move VASP's by under 2%.", "Band edges and gaps weren't checked against measurements. These methods' gaps, HSE06's included, are usually under a free layer's quasiparticle gap."], "layers_from_the_bottom": [{"layer": "PtS₂", "structure": "octahedral (T)", "r²SCAN+rVV10": {"own_lattice_constant_A": 3.527, "strain_percent": 1.06, "size_of_its_own_step_V": 0.0}}, {"layer": "PtSSe (S–Pt–Se from the bottom)", "structure": "octahedral (T)", "r²SCAN+rVV10": {"own_lattice_constant_A": 3.607, "strain_percent": -1.16, "size_of_its_own_step_V": 0.736}}], "symmetry": "The two hollow stackings aren't related by symmetry, so they can differ in energy, and their dipoles needn't be opposite.", "lattice_constant_A": {"r²SCAN+rVV10": 3.565, "rev-vdW-DF2": 3.585, "optB86b-vdW": 3.582, "LDA": 3.555}, "binding_energy_in_the_lower_hollow_meV_per_A2": {"r²SCAN+rVV10": 21.19, "LDA": 22.9}, "stackings": {"first hollow": {"sites": "AbC AbC", "spacing_A": {"r²SCAN+rVV10": 2.672, "rev-vdW-DF2": 2.427, "optB86b-vdW": 2.447, "LDA": 2.151}, "potential's_step_mV": {"r²SCAN+rVV10": 699.5, "rev-vdW-DF2": 677.4, "optB86b-vdW": 682.3, "LDA": 639.7, "HSE06-D3(BJ)": 743.0}, "upward_force_left_on_the_upper_layer_eV_per_A_per_cell": {"HSE06-D3(BJ)": -0.136}, "electrons_moved_up_1e12_per_cm2": {"r²SCAN+rVV10": [0.82]}, "shear_mode_of_rigid_layers_per_cm": {"r²SCAN+rVV10": 25.2, "rev-vdW-DF2": 31.7, "optB86b-vdW": 31.0, "LDA": 41.2}, "breathing_mode_of_rigid_layers_per_cm": {"r²SCAN+rVV10": 25.0, "rev-vdW-DF2": 29.3, "optB86b-vdW": 28.3, "LDA": 41.8}, "gap_eV": {"r²SCAN+rVV10": 0.95, "rev-vdW-DF2": 0.586, "rev-vdW-DF2 with spin–orbit coupling": 0.543, "optB86b-vdW": 0.614, "LDA": 0.361, "HSE06": 1.468}, "valence_and_conduction_edges_against_the_vacuum_above_eV": {"r²SCAN+rVV10": [-5.206, -4.256], "rev-vdW-DF2": [-5.031, -4.445], "rev-vdW-DF2 with spin–orbit coupling": [-5.004, -4.462], "optB86b-vdW": [-4.996, -4.382], "LDA": [-4.859, -4.498], "HSE06": [-5.438, -3.971]}, "their_places": {"r²SCAN+rVV10": ["0.23 of the way from Γ to K, with 44% and 56% on the layers from the bottom", "0.83 of the way from Γ to K, with 28% and 72% on the layers from the bottom"], "rev-vdW-DF2 with spin–orbit coupling": ["0.23 of the way from Γ to K, with 40% and 60% on the layers from the bottom", "0.87 of the way from Γ to K, with 26% and 74% on the layers from the bottom"], "HSE06": ["0.23 of the way from Γ to K, with 44% and 56% on the layers from the bottom", "0.50 of the way from Γ to M, with 41% and 59% on the layers from the bottom"]}}, "second hollow": {"sites": "AbC BcA", "energy_over_the_first_hollow_meV_per_cell": {"r²SCAN+rVV10": 30.76, "optB86b-vdW": 61.44, "LDA": 127.26, "HSE06-D3(BJ)": 80.82}, "spacing_A": {"r²SCAN+rVV10": 3.038, "rev-vdW-DF2": 2.967, "optB86b-vdW": 2.974, "LDA": 2.875}, "potential's_step_mV": {"r²SCAN+rVV10": 714.2, "rev-vdW-DF2": 697.5, "optB86b-vdW": 702.2, "LDA": 662.6, "HSE06-D3(BJ)": 757.1}, "upward_force_left_on_the_upper_layer_eV_per_A_per_cell": {"HSE06-D3(BJ)": -0.114}, "electrons_moved_up_1e12_per_cm2": {"r²SCAN+rVV10": [0.54]}, "shear_mode_of_rigid_layers_per_cm": {"r²SCAN+rVV10": 14.1, "rev-vdW-DF2": 12.9, "optB86b-vdW": 13.0, "LDA": 12.3}, "breathing_mode_of_rigid_layers_per_cm": {"r²SCAN+rVV10": 29.3, "rev-vdW-DF2": 29.8, "optB86b-vdW": 29.6, "LDA": 31.0}, "gap_eV": {"r²SCAN+rVV10": 1.189, "rev-vdW-DF2": 0.945, "rev-vdW-DF2 with spin–orbit coupling": 0.886, "optB86b-vdW": 0.966, "LDA": 0.856, "HSE06": 1.753}, "valence_and_conduction_edges_against_the_vacuum_above_eV": {"r²SCAN+rVV10": [-5.446, -4.256], "rev-vdW-DF2": [-5.347, -4.403], "rev-vdW-DF2 with spin–orbit coupling": [-5.313, -4.427], "optB86b-vdW": [-5.306, -4.34], "LDA": [-5.277, -4.421], "HSE06": [-5.713, -3.961]}, "their_places": {"r²SCAN+rVV10": ["0.25 of the way from Γ to K, with 42% and 58% on the layers from the bottom", "0.73 of the way from Γ to K, with 23% and 77% on the layers from the bottom"], "rev-vdW-DF2 with spin–orbit coupling": ["0.27 of the way from Γ to K, with 35% and 65% on the layers from the bottom", "0.73 of the way from Γ to K, with 21% and 79% on the layers from the bottom"], "HSE06": ["0.25 of the way from Γ to K, with 41% and 59% on the layers from the bottom", "0.73 of the way from Γ to K, with 20% and 80% on the layers from the bottom"]}}, "bridge": {"sites": "midway between the hollows", "energy_over_the_first_hollow_meV_per_cell": {"r²SCAN+rVV10": 41.27, "LDA": 123.84, "HSE06-D3(BJ)": 87.76}, "spacing_A": {"r²SCAN+rVV10": 3.05, "LDA": 2.787}, "potential's_step_mV": {"r²SCAN+rVV10": 710.6, "LDA": 652.4, "HSE06-D3(BJ)": 753.6}, "upward_force_left_on_the_upper_layer_eV_per_A_per_cell": {"HSE06-D3(BJ)": -0.115}}, "eclipsed": {"sites": "AbC CaB", "energy_over_the_first_hollow_meV_per_cell": {"r²SCAN+rVV10": 114.38, "optB86b-vdW": 144.04, "LDA": 199.57, "HSE06-D3(BJ)": 215.58}, "spacing_A": {"r²SCAN+rVV10": 3.698, "rev-vdW-DF2": 3.598, "optB86b-vdW": 3.598, "LDA": 3.562}, "potential's_step_mV": {"r²SCAN+rVV10": 719.1, "rev-vdW-DF2": 698.7, "optB86b-vdW": 703.7, "LDA": 665.4, "HSE06-D3(BJ)": 762.3}, "upward_force_left_on_the_upper_layer_eV_per_A_per_cell": {"HSE06-D3(BJ)": -0.093}}}, "sliding_between_the_hollows": {"change_in_the_step_from_the_first_to_the_second_mV": {"r²SCAN+rVV10": 14.7, "rev-vdW-DF2": 20.1, "optB86b-vdW": 19.9, "LDA": 22.8, "HSE06-D3(BJ)": 14.1}, "half_the_change_in_polarisation_pC_per_m": {"r²SCAN+rVV10": 0.065, "rev-vdW-DF2": 0.089, "optB86b-vdW": 0.088, "LDA": 0.101, "HSE06-D3(BJ)": 0.063}, "methods_agree_on_that_change's_sign": "yes", "methods_agree_on_the_lower_hollow": "yes", "barrier_from_the_lower_hollow_meV_per_cell": {"r²SCAN+rVV10": 41.92, "LDA": 131.33}, "barrier_from_the_lower_hollow_meV_per_A2": {"r²SCAN+rVV10": 3.81, "LDA": 11.998}, "barrier_from_the_higher_hollow_meV_per_cell": {"r²SCAN+rVV10": 11.16, "LDA": 4.08}, "largest_shear_stress_out_of_the_lower_hollow_MPa": {"r²SCAN+rVV10": 913.0, "optB86b-vdW": 1397.0, "LDA": 2805.0}}, "r²SCAN+rVV10_along_the_long_diagonal": {"shift_from_the_eclipsed_stacking_A": [0.0, 1.029, 2.058, 2.573, 3.087, 3.602, 4.116, 5.145], "energy_meV_per_cell": [114.38, 82.36, 0.0, 23.56, 41.27, 38.33, 30.76, 83.0], "spacing_A": [3.698, 3.367, 2.672, 2.871, 3.05, 3.069, 3.038, 3.396], "potential's_step_mV": [719.1, 714.4, 699.5, 704.7, 710.6, 713.3, 714.2, 715.7]}, "r²SCAN+rVV10_structure_in_the_first_hollow": {"cell_A": [[3.0872, -1.7824, 0.0], [3.0872, 1.7824, 0.0], [0.0, 0.0, 23.0]], "fractional_positions": {"S": "0.0000 0.0000 0.3317; 0.6667 0.6667 0.4382; 0.0000 0.0000 0.5544", "Pt": "0.3333 0.3333 0.3853; 0.3333 0.3333 0.6081", "Se": "0.6667 0.6667 0.6684"}}, "run_times": ["r²SCAN+rVV10 relaxation in VASP, 15 runs (3 to 6 atoms): 47 to 305 s each on 8 vCPUs (AMD EPYC, Intel Xeon).", "r²SCAN+rVV10 relaxation in VASP, 6 runs (6 atoms): 214 to 472 s each on 16 vCPUs (AMD EPYC, Intel Xeon).", "r²SCAN+rVV10 single point and bands in VASP, 2 runs (6 atoms): 91 to 104 s each on 16 vCPUs (AMD EPYC, Intel Xeon).", "r²SCAN+rVV10 single points in VASP, 2 runs (6 atoms): 547 to 549 s each on 8 vCPUs (AMD EPYC).", "rev-vdW-DF2 relaxation in VASP, 18 runs (3 to 6 atoms): 35 to 404 s each on 8 vCPUs (AMD EPYC, Intel Xeon).", "rev-vdW-DF2 single point and bands in VASP, 2 runs (6 atoms): 106 to 160 s each on 8 vCPUs (AMD EPYC).", "rev-vdW-DF2 single point and bands with spin–orbit coupling in VASP, 2 runs (6 atoms): 308 to 410 s each on 16 vCPUs (AMD EPYC).", "rev-vdW-DF2 single points in VASP, 2 runs (6 atoms): 168 to 202 s each on 8 vCPUs (AMD EPYC, Intel Xeon).", "optB86b-vdW relaxation in VASP, 18 runs (3 to 6 atoms): 25 to 513 s each on 8 vCPUs (AMD EPYC, Intel Xeon).", "optB86b-vdW single point and bands in VASP, 2 runs (6 atoms): 88 to 104 s each on 8 vCPUs (AMD EPYC).", "optB86b-vdW single points in VASP, 2 runs (6 atoms): 234 to 313 s each on 8 vCPUs (AMD EPYC).", "LDA relaxation in VASP, 18 runs (3 to 6 atoms): 20 to 369 s each on 8 vCPUs (AMD EPYC, Intel Xeon).", "LDA single point and bands in VASP, 2 runs (6 atoms): 74 to 81 s each on 8 vCPUs (AMD EPYC).", "LDA single points in VASP, 2 runs (6 atoms): 118 to 201 s each on 8 vCPUs (AMD EPYC).", "HSE06-D3(BJ) single point in VASP, 4 runs (6 atoms): 347 to 1,462 s each on 32 vCPUs (AMD EPYC, Intel Xeon).", "r²SCAN+rVV10 single points with spin in VASP, 2 runs (6 atoms): 354 to 451 s each on 8 vCPUs (AMD EPYC).", "r²SCAN+rVV10 single points of the layers, together and alone, in VASP, 2 runs (6 atoms): 198 to 217 s each on 8 vCPUs (AMD EPYC)."]}